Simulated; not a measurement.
{"series": "Ta adatoms on Al(111), under strain", "what_changes": "the biaxial strain", "about": "These values are gathered from the members' own records, and the series may have further members that aren't given here. A pair of members is compared in the methods that have both. The methods disagree on it if two put it in opposite orders, each by more than any stated margin, and it's otherwise too close to tell if one is within that margin. Signs are counted likewise. A percentage is null where the mean size is within the margin. Agreement between methods doesn't show that they're right.", "quantities": [{"quantity": "barrier for hopping, in the easiest direction, in eV", "methods_and_checks": [{"for": ["3% of biaxial compression", "1.5% of biaxial compression", "1.5% of biaxial tension", "3% of biaxial tension"], "about": "Plane-wave PAW in the DFT code. Sites and paths were searched on a learned potential that was corrected to each member's first method, and were converged in every semilocal one, while any hybrid's values are single points. A barrier for hopping is the highest saddle on the lowest route that was found from the adatom's lowest site to a copy of it, less that site's energy. On flat faces, mostly of metals, r²SCAN+rVV10's barriers have a median error of 26% against 87 measurements, which misses our mark of 20%. No strained, capped, alloyed or partly covered metal was among them."}, {"for": ["no strain"], "about": "Plane-wave PAW in the DFT code. Sites and paths were searched on a learned potential that was corrected to each member's first method, and were converged in every semilocal one, while any hybrid's values are single points. A barrier for hopping is the highest saddle on the lowest route that was found from the adatom's lowest site to a copy of it, less that site's energy. On flat faces, mostly of metals, r²SCAN+rVV10's barriers have a median error of 26% against 87 measurements, which misses our mark of 20%."}], "members": [{"member": "3% of biaxial compression", "note": "Its own record lists a doubt, and the adatom is only metastable on the surface. A rearranged structure has an adsorption energy of -7.60 eV in r²SCAN+rVV10.", "r²SCAN+rVV10": 0.641, "PBEsol": 0.671, "RPBE": 0.577}, {"member": "1.5% of biaxial compression", "r²SCAN+rVV10": 0.149, "PBEsol": 0.179, "RPBE": 0.098}, {"member": "no strain", "note": "Its own record lists a doubt.", "r²SCAN+rVV10": 0.138, "PBEsol": 0.098, "RPBE": 0.164}, {"member": "1.5% of biaxial tension", "note": "Its own record lists a doubt, and the adatom is only metastable on the surface. A rearranged structure has an adsorption energy of -7.56 eV in r²SCAN+rVV10.", "r²SCAN+rVV10": 0.227, "PBEsol": 0.249, "RPBE": 0.248}, {"member": "3% of biaxial tension", "r²SCAN+rVV10": 0.393, "PBEsol": 0.46, "RPBE": 0.453}], "agreement": {"margin": 0.02, "all methods": {"on_each_member's_sign": {"agree": 5, "disagree": 0}, "on_each_pair's_order": {"agree": 9, "disagree": 1}}, "PBEsol against r²SCAN+rVV10": {"on_each_member's_sign": {"agree": 5, "disagree": 0}, "on_each_pair's_order": {"agree": 9, "disagree": 0, "too_close_to_tell": 1}, "mean_difference": 0.0218, "mean_absolute_difference_as_percent_of_the_mean_size": 12.2, "mean_absolute_difference_in_changes_between_members_as_percent_of_their_mean_size": 17.8}, "RPBE against r²SCAN+rVV10": {"on_each_member's_sign": {"agree": 5, "disagree": 0}, "on_each_pair's_order": {"agree": 9, "disagree": 0, "too_close_to_tell": 1}, "mean_difference": -0.0016, "mean_absolute_difference_as_percent_of_the_mean_size": 14.3, "mean_absolute_difference_in_changes_between_members_as_percent_of_their_mean_size": 26.0}}}, {"quantity": "adsorption energy, in eV", "methods_and_checks": ["Plane-wave PAW in the DFT code. Sites and paths were searched on a learned potential that was corrected to each member's first method, and were converged in every semilocal one, while any hybrid's values are single points. An adsorption energy is from the clean slab and the free atom, and is negative where the atom binds. Against 26 measured adsorption energies of metal atoms, nearly all on metals, r²SCAN+rVV10's median error is 26% (0.53 eV; always guessing the measured median gives 15%), and it binds too strongly in 21. That misses our mark of 10%."], "members": [{"member": "3% of biaxial compression", "note": "Its own record lists a doubt, and the adatom is only metastable on the surface. A rearranged structure has an adsorption energy of -7.60 eV in r²SCAN+rVV10.", "r²SCAN+rVV10": -4.755, "PBEsol": -5.625, "RPBE": -4.466}, {"member": "1.5% of biaxial compression", "r²SCAN+rVV10": -4.343, "PBEsol": -5.235, "RPBE": -4.089}, {"member": "no strain", "note": "Its own record lists a doubt.", "r²SCAN+rVV10": -4.298, "PBEsol": -5.094, "RPBE": -4.019}, {"member": "1.5% of biaxial tension", "note": "Its own record lists a doubt, and the adatom is only metastable on the surface. A rearranged structure has an adsorption energy of -7.56 eV in r²SCAN+rVV10.", "r²SCAN+rVV10": -4.313, "PBEsol": -5.192, "RPBE": -4.153}, {"member": "3% of biaxial tension", "r²SCAN+rVV10": -4.581, "PBEsol": -5.504, "RPBE": -4.438}], "agreement": {"margin": 0.02, "all methods": {"on_each_member's_sign": {"agree": 5, "disagree": 0}, "on_each_pair's_order": {"agree": 8, "disagree": 1, "too_close_to_tell": 1}}, "PBEsol against r²SCAN+rVV10": {"on_each_member's_sign": {"agree": 5, "disagree": 0}, "on_each_pair's_order": {"agree": 9, "disagree": 0, "too_close_to_tell": 1}, "mean_difference": -0.872, "mean_absolute_difference_as_percent_of_the_mean_size": 19.6, "mean_absolute_difference_in_changes_between_members_as_percent_of_their_mean_size": 23.4}, "RPBE against r²SCAN+rVV10": {"on_each_member's_sign": {"agree": 5, "disagree": 0}, "on_each_pair's_order": {"agree": 8, "disagree": 1, "too_close_to_tell": 1}, "mean_difference": 0.225, "mean_absolute_difference_as_percent_of_the_mean_size": 5.0, "mean_absolute_difference_in_changes_between_members_as_percent_of_their_mean_size": 34.8}}}, {"quantity": "barrier for exchange with a surface atom, in eV", "methods_and_checks": [{"for": ["no strain"], "about": "Plane-wave PAW in the DFT code. Sites and paths were searched on a learned potential that was corrected to each member's first method, and were converged in every semilocal one, while any hybrid's values are single points. In an exchange the adatom takes a surface atom's place, and that atom becomes the adatom. On flat faces, mostly of metals, r²SCAN+rVV10's barriers have a median error of 26% against 87 measurements, which misses our mark of 20%."}, {"for": ["1.5% of biaxial tension", "3% of biaxial tension"], "about": "Plane-wave PAW in the DFT code. Sites and paths were searched on a learned potential that was corrected to each member's first method, and were converged in every semilocal one, while any hybrid's values are single points. In an exchange the adatom takes a surface atom's place, and that atom becomes the adatom. On flat faces, mostly of metals, r²SCAN+rVV10's barriers have a median error of 26% against 87 measurements, which misses our mark of 20%. No strained, capped, alloyed or partly covered metal was among them."}], "members": [{"member": "no strain", "note": "Its own record lists a doubt.", "r²SCAN+rVV10": 0.639, "PBEsol": 0.228, "RPBE": 0.462}, {"member": "1.5% of biaxial tension", "note": "Its own record lists a doubt, and the adatom is only metastable on the surface. A rearranged structure has an adsorption energy of -7.56 eV in r²SCAN+rVV10.", "r²SCAN+rVV10": 0.204, "PBEsol": 0.116, "RPBE": 0.096}, {"member": "3% of biaxial tension", "r²SCAN+rVV10": 0.151, "PBEsol": 0.126, "RPBE": 0.099}], "agreement": {"margin": 0.02, "all methods": {"on_each_member's_sign": {"agree": 3, "disagree": 0}, "on_each_pair's_order": {"agree": 2, "disagree": 0, "too_close_to_tell": 1}}, "PBEsol against r²SCAN+rVV10": {"on_each_member's_sign": {"agree": 3, "disagree": 0}, "on_each_pair's_order": {"agree": 2, "disagree": 0, "too_close_to_tell": 1}, "mean_difference": -0.175, "mean_absolute_difference_as_percent_of_the_mean_size": 52.7, "mean_absolute_difference_in_changes_between_members_as_percent_of_their_mean_size": 79.1}, "RPBE against r²SCAN+rVV10": {"on_each_member's_sign": {"agree": 3, "disagree": 0}, "on_each_pair's_order": {"agree": 2, "disagree": 0, "too_close_to_tell": 1}, "mean_difference": -0.112, "mean_absolute_difference_as_percent_of_the_mean_size": 33.9, "mean_absolute_difference_in_changes_between_members_as_percent_of_their_mean_size": 25.6}}}]}